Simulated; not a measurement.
{"material": "amorphous Zr₆₁Hf₃₉ oxide", "family": "amorphous high-κ oxides", "design": {"base": "Hf", "second": "Zr", "second_percent": 61, "third": null, "third_percent": 0, "fourth": null, "fourth_percent": 0, "nitrogen": 0}, "nominal_atomic_percent": {"Hf": 13.0, "O": 66.67, "Zr": 20.33}, "method": "One cell of this glass, which learned potentials quenched from the melt and DFT then relaxed. One cell's values scatter about the glass's. Springs kept the hot anions from pairing. So fast a quench leaves more disorder than a real glass has, and the composition may really crystallise or unmix. VASP then calculated the cells in r²SCAN+rVV10 at one k-point, without spin. A learned potential proposes how the ions follow a strain or a field, and directions in which it slides are pinned. That can leave one cell's modulus a fifth too high. The moduli are Voigt's averages, an upper bound. Neighbours are counted within 1.32 times the cation's usual distance to its three nearest anions, and their means are over the cations. The mean bond length averages each kind of bond's median. The formation energy is from the elements' crystals and molecules, with no correction. The electrons' responses are plain r²SCAN's. The spectrum is of independent electrons on a finer mesh, with the empty bands raised by HSE06's shift. Tauc's line is fitted where α is 30,000 to 200,000 per cm, and no gap is given where it ends well below the cells' lowest transitions. The index is at 633 nm, from ε∞ in a finite field, with that spectrum's dispersion.", "check_against_measurements": {"summary": "Against measurements on dense films and bulk glasses of oxides and oxynitrides, this method's mean error, and its root-mean-square error in a change, were: density 1% low and 5% (45 cases); Young's modulus 18% low and 21% (29 cases); index 1% high and 3% (34 cases); dielectric constant κ 3% low and 37% (76 cases); Tauc gap 13% low and 23% (31 cases, and 1 with no value). Over amorphous materials of all sorts, they were 1% high and 2% for 50 bond lengths, and 1% high and 13% for 53 coordination numbers. No formation energy or thermal conductivity was compared.", "properties": {"density": {"bar": "met", "least_change_taken_as_resolved": "12%"}, "Young's modulus": {"bar": "missed, with an error in a change of 21% (23% among films), against a bar of 11% and 64% for predicting no change", "least_change_taken_as_resolved": "26%"}, "refractive index": {"bar": "missed, with an error in a change of 4.1% among films, against a bar of 3.5% and 19% for predicting no change", "least_change_taken_as_resolved": "7%"}, "dielectric constant κ": {"bar": "missed, with an error in a change of 37% (45% among films), against a bar of 15% and 90% for predicting no change", "least_change_taken_as_resolved": "57%"}, "Tauc gap": {"bar": "missed, with an error in a change of 23%, against a bar of 9% and 39% for predicting no change", "least_change_taken_as_resolved": "26%"}, "mean bond length": {"bar": "missed, with an error in a change of 2.7% among films, against a bar of 2% and 22% for predicting no change", "least_change_taken_as_resolved": "4%"}, "mean coordination number": {"bar": "missed, with an error in a change of 13% (15% among films), against a bar of 10% and 69% for predicting no change", "least_change_taken_as_resolved": "17%"}}}, "known_limit": "In the comparison with measurements, five of nine films with much La or Zr had a calculated κ of 1.6 to 1.8 times the measured one, though two of LaLuO₃ had a third too little. So a rise in κ that comes from adding either may not be real.", "atoms_in_the_cell": {"Hf": 13, "O": 66, "Zr": 20}, "density_g_per_cm3": 7.228, "youngs_modulus_gpa": 157.699, "mean_coordination": 6.818, "mean_bond_length_angstrom": 2.137, "formation_energy_ev_per_atom": -3.695, "static_dielectric_constant": 23.73, "refractive_index": 2.184, "tauc_gap_ev": 5.058, "bulk_modulus_gpa": 133.778, "shear_modulus_gpa": 60.489, "electronic_dielectric_constant": 4.612, "hse06_gap_between_levels_at_gamma_ev": 4.84, "failures": [], "structure_from_the_learned_potential": {"cubic_cell_side_angstrom": 10.642, "positions_angstrom": {"Hf": [[9.606, 1.027, 1.758], [0.696, 8.056, 1.407], [0.227, 10.082, 9.475], [1.611, 5.581, 9.444], [4.511, 5.286, 7.964], [4.59, 1.534, 5.272], [10.171, 7.742, 6.679], [5.541, 1.986, 2.116], [10.261, 1.483, 6.268], [3.033, 0.125, 0.109], [0.241, 4.592, 6.658], [10.276, 9.725, 4.204], [7.063, 3.1, 7.011]], "O": [[4.616, 3.399, 8.809], [9.699, 6.984, 2.388], [0.878, 1.724, 2.704], [10.159, 1.048, 8.275], [1.007, 0.354, 5.237], [9.493, 10.108, 6.209], [7.365, 2.179, 8.871], [8.573, 4.662, 2.953], [1.239, 8.117, 5.323], [7.111, 10.018, 8.151], [0.735, 3.6, 9.521], [3.459, 1.246, 6.939], [3.85, 8.821, 7.254], [4.027, 5.289, 3.365], [9.715, 5.914, 5.643], [9.903, 8.681, 10.568], [0.696, 9.008, 7.801], [3.034, 2.381, 4.261], [3.664, 9.875, 1.947], [6.072, 1.31, 6.573], [5.697, 7.136, 7.991], [8.254, 4.258, 10.212], [7.482, 4.243, 5.327], [3.35, 1.667, 1.765], [1.596, 5.124, 5.085], [0.404, 6.19, 7.873], [1.232, 9.458, 2.937], [6.682, 9.944, 1.352], [7.702, 1.998, 2.182], [6.35, 9.34, 5.134], [0.943, 4.311, 2.267], [8.261, 1.775, 5.897], [6.558, 6.542, 5.095], [6.845, 8.312, 10.059], [1.171, 2.71, 6.738], [9.5, 9.634, 2.222], [9.961, 2.934, 0.873], [9.141, 8.184, 4.819], [9.322, 0.904, 3.85], [1.841, 9.06, 0.002], [4.681, 10.013, 9.868], [2.537, 4.573, 7.82], [5.338, 0.522, 3.511], [7.054, 7.725, 2.81], [2.727, 4.656, 0.342], [8.237, 6.482, 0.374], [0.409, 6.242, 0.258], [5.431, 3.949, 1.394], [2.886, 2.079, 10.139], [8.783, 0.627, 10.507], [6.686, 4.785, 8.114], [4.226, 7.974, 4.183], [10.179, 3.212, 4.888], [5.451, 5.673, 10.103], [9.294, 3.546, 7.542], [5.024, 3.664, 6.328], [3.479, 10.422, 4.977], [3.284, 6.673, 9.142], [8.566, 7.463, 7.804], [2.094, 0.234, 8.723], [5.89, 2.934, 3.941], [4.68, 7.581, 1.115], [2.161, 6.92, 2.343], [4.128, 6.099, 6.022], [5.779, 1.679, 0.138], [0.771, 0.787, 0.392]], "Zr": [[5.393, 9.127, 2.851], [4.132, 5.631, 1.356], [7.499, 6.492, 9.089], [8.39, 6.442, 4.13], [4.777, 7.994, 9.75], [9.378, 2.6, 9.454], [7.47, 10.457, 6.338], [2.374, 10.021, 6.812], [8.128, 8.34, 1.209], [5.208, 7.926, 6.047], [1.528, 2.844, 0.84], [2.53, 0.394, 3.288], [5.429, 4.866, 4.783], [6.793, 0.089, 9.984], [6.178, 3.644, 10.087], [1.341, 3.438, 3.97], [2.521, 6.838, 4.287], [8.214, 2.853, 3.99], [2.694, 2.525, 8.231], [9.553, 5.113, 1.181]]}}, "structure_relaxed_by_dft": {"cubic_cell_side_angstrom": 10.611, "positions_angstrom": {"Hf": [[9.587, 1.034, 1.766], [0.7, 8.035, 1.393], [0.211, 10.063, 9.451], [1.599, 5.561, 9.411], [4.482, 5.265, 7.934], [4.591, 1.509, 5.274], [10.131, 7.732, 6.67], [5.494, 1.998, 2.114], [10.242, 1.479, 6.223], [3.018, 0.127, 0.108], [0.23, 4.587, 6.629], [10.272, 9.674, 4.194], [7.049, 3.09, 7.0]], "O": [[4.594, 3.389, 8.789], [9.697, 6.971, 2.398], [0.874, 1.709, 2.702], [10.139, 1.052, 8.237], [1.033, 0.355, 5.202], [9.512, 10.066, 6.204], [7.335, 2.163, 8.856], [8.518, 4.656, 2.939], [1.215, 8.108, 5.31], [7.129, 9.991, 8.107], [0.746, 3.573, 9.468], [3.444, 1.229, 6.927], [3.847, 8.788, 7.317], [3.993, 5.265, 3.354], [9.692, 5.912, 5.612], [9.869, 8.646, 10.539], [0.695, 8.969, 7.803], [3.041, 2.354, 4.264], [3.644, 9.847, 1.911], [6.071, 1.292, 6.563], [5.685, 7.104, 7.95], [8.23, 4.257, 10.182], [7.449, 4.241, 5.319], [3.33, 1.677, 1.768], [1.59, 5.113, 5.067], [0.39, 6.176, 7.856], [1.268, 9.391, 2.938], [6.685, 9.923, 1.351], [7.677, 1.981, 2.187], [6.31, 9.319, 5.105], [0.947, 4.301, 2.268], [8.242, 1.767, 5.879], [6.511, 6.527, 5.087], [6.826, 8.305, 10.017], [1.175, 2.714, 6.686], [9.519, 9.608, 2.216], [9.934, 2.927, 0.866], [9.074, 8.183, 4.819], [9.312, 0.895, 3.863], [1.832, 9.029, 10.596], [4.681, 10.014, 9.827], [2.523, 4.563, 7.789], [5.242, 0.517, 3.481], [7.034, 7.689, 2.796], [2.714, 4.635, 0.331], [8.201, 6.469, 0.392], [0.4, 6.221, 0.252], [5.399, 3.956, 1.404], [2.895, 2.075, 10.116], [8.786, 0.615, 10.47], [6.659, 4.762, 8.1], [4.208, 7.937, 4.151], [10.147, 3.217, 4.871], [5.434, 5.674, 10.07], [9.253, 3.532, 7.51], [5.0, 3.646, 6.319], [3.486, 10.34, 5.002], [3.267, 6.647, 9.133], [8.525, 7.452, 7.781], [2.078, 0.242, 8.705], [5.879, 2.902, 3.951], [4.687, 7.597, 1.096], [2.188, 6.884, 2.295], [4.093, 6.088, 6.002], [5.764, 1.685, 0.152], [0.78, 0.786, 0.39]], "Zr": [[5.364, 9.073, 2.8], [4.094, 5.652, 1.348], [7.473, 6.466, 9.076], [8.345, 6.435, 4.123], [4.755, 7.992, 9.668], [9.351, 2.588, 9.421], [7.479, 10.409, 6.288], [2.364, 9.973, 6.811], [8.116, 8.336, 1.202], [5.174, 7.916, 6.029], [1.534, 2.832, 0.836], [2.549, 0.376, 3.307], [5.399, 4.841, 4.769], [6.771, 0.096, 9.937], [6.152, 3.643, 10.068], [1.354, 3.416, 3.963], [2.498, 6.812, 4.26], [8.183, 2.852, 3.982], [2.675, 2.512, 8.209], [9.521, 5.103, 1.187]]}}, "run_times": ["melt and quench on the learned potential PET-MAD-S 1.6, 6 runs (99 to 102 atoms): 3,429 to 4,422 s each on 4 vCPUs (Intel Xeon).", "r²SCAN+rVV10 relaxation in VASP, 6 runs (99 to 102 atoms): 309 to 1,615 s each on 16 vCPUs (AMD EPYC, Intel Xeon).", "r²SCAN response to a field in VASP, 4 runs (99 to 102 atoms): 1,463 to 2,688 s each on 16 vCPUs (AMD EPYC).", "r²SCAN+rVV10 force constants in VASP, 4 runs (99 to 102 atoms): 543 to 850 s each on 16 vCPUs (AMD EPYC, Intel Xeon).", "r²SCAN+rVV10 elastic constants in VASP, 6 runs (99 to 102 atoms): 685 to 1,283 s each on 16 vCPUs (AMD EPYC, Intel Xeon).", "HSE06 levels in VASP, 4 runs (99 to 102 atoms): 175 to 285 s each on 16 vCPUs (AMD EPYC, Intel Xeon).", "r²SCAN optical spectrum in VASP, 4 runs (99 to 102 atoms): 553 to 1,111 s each on 16 vCPUs (AMD EPYC, Intel Xeon)."]}